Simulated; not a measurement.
{"formula": "NaTl2Rh3F12", "space_group": "R-3m", "property": "spin–orbit splittings at the band edges", "method": {"name": "r²SCAN with spin–orbit coupling", "program": "dft", "known_error": "In our tests on 11 semiconductors with no atom heavier than tellurium, r²SCAN's split-off energies were typically 5% under the measured ones (in Carrier and Wei, arXiv:cond-mat/0403409), while its gaps are usually too narrow, and its spin splittings have had only one test against measurement (Sakano et al., arXiv:1205.3005)."}, "notes": ["The bands, and so the gap, were made self-consistent with spin–orbit coupling, with no atom moved.", "The crystal has an inversion, which with time reversal keeps every level twofold, so no band's spins are split.", "Coordinates of k are in the reciprocal axes of the conventional cell.", "The remaining notes are on the crystal's structure and ground state.", "In our tests on compounds of Rh, Ir, Pd, Pt or Au with oxygen or a halogen, the gap in r²SCAN was typically 30 to 50% narrower than HSE06's, which may itself be too wide."], "structure": {"cell": {"a": 7.362, "c": 17.876}, "sites": [["Na", "3a", 0, 0, 0], ["Tl", "6c", 0, 0, 0.3705], ["Rh", "9d", 0.5, 0, 0.5], ["F", "18h", 0.1366, 0.8634, 0.1531], ["F", "18h", 0.1571, 0.8429, 0.7234]], "relaxed_in": "r²SCAN", "starting_structure": "a calculated one from the Alexandria database"}, "values": {"r²SCAN_gap_without_the_coupling_eV": 1.51, "r²SCAN_gap_with_the_coupling_eV": 1.43, "valence_top_at": "zone-boundary point k = (0, 0, 1.5)", "conduction_bottom_at": "Γ", "valence_spin_splitting_meV": 0, "valence_spin_splitting_coefficient_α_eV_Å": 0, "conduction_spin_splitting_meV": 0, "conduction_spin_splitting_coefficient_α_eV_Å": 0}, "ground_state": {"method": "r²SCAN", "program": "dft", "energy_above_hull_meV_per_atom": 29, "magnetic_order": "none"}, "notes_on_the_results": {"notes": ["Without the coupling, neither edge is a threefold level that lies clear of the other bands, so no split-off energy is given."]}, "run_times": {"this_property": ["r²SCAN+SOC single point with band energies (18 atoms, 50 k-points, with a search for the band edges over many further k-points): 17 s on 16 vCPUs (Intel Xeon)."]}}